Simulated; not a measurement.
{"formula": "AuBe", "space_group": "P2_13", "property": "Seebeck coefficient against doping and temperature", "of": {"carriers": "holes"}, "method": {"name": "Boltzmann equation at a constant relaxation time, on HSE06's bands with spin–orbit coupling, as our own script fitted them to its levels and r²SCAN's", "program": "The DFT code and BoltzTraP2 26.3.1", "known_error": "In our tests on five undoped semimetals at 300 K, it had the wrong sign in two, and missed the measured coefficients by 8 to 79 μV/K, while it gave another, Fe₂VAl, a false gap of about 1 eV. In later tests with the DFT code on ScAs and WSi₂, whose bands overlap by over 1 eV, it had the right signs, and missed their small coefficients by up to 7 μV/K. Our only test on a doped crystal whose bands overlap by over 0.1 eV in r²SCAN was Cu₃SbSe₄, which is really a semiconductor, and there it missed measured coefficients by up to 370 μV/K."}, "notes": ["Each mass is that of one parabolic band with as many holes and the same conductivity or Seebeck coefficient. Those are of the holes alone, and count the undoped crystal's own among them.", "While one sign of carrier conducts, the coefficient depends on how the relaxation time changes with energy, and not on its length. The second set of values has scattering in proportion to the density of states, which in doped crystals missed measurements by more, nearly always falling short, and sometimes had the wrong sign. Among undoped semimetals it had the measured sign in CoSi, NbP, NbAs, TaAs and ScAs, but on r²SCAN's bands not in Fe₂VAl.", "Doping only moves the Fermi level in the static crystal's bands, which is crude at 10²¹ per cm³. Phonon drag and polarons are left out, and whether the crystal can be so doped or so heated isn't calculated."], "caution": "Some of these results are doubtful; see the notes after them.", "structure": {"cell": {"a": 4.687}, "sites": [["Au", "4a", 0.0956, 0.0956, 0.0956], ["Be", "4a", 0.4039, 0.4039, 0.4039]], "relaxed_in": "r²SCAN", "starting_structure": "a measured one from the Crystallography Open Database"}, "values": {"seebeck_coefficient_microvolt_per_K": null}, "ground_state": {"method": "r²SCAN", "program": "dft", "energy_above_hull_meV_per_atom": 0, "magnetic_order": "none"}, "notes_on_the_results": {"notes": ["The interpolation misses further points by about 14 meV, which is more than our check allows. So the figures are only a guide, and aren't counted as this crystal's values.", "The bands are r²SCAN's, corrected by a fit to HSE06's own levels at 74 k-points. Near the edges the fit misses a point that is left out of it by about 18 meV, on average.", "The bands have an overlap of 2.19 eV, against an overlap of 1.97 eV in r²SCAN with spin–orbit coupling. A narrow gap or an overlap can change much with the method, and these results with it. HSE06 was made self-consistent on a thin k-mesh, which can widen a narrow gap by about 0.05 eV.", "Within 0.3 eV of their top, the valence bands have maxima at a point near k = (0.49, 0.45, 0) (6 valleys, in one spin–orbit branch), at M (3 valleys, shared by 3 bands of one spin) and at a point near k = (0.21, 0.01, 0.13) (12 valleys, in one spin–orbit branch, 0.02 eV lower). Here k is in the reciprocal axes of the conventional cell. Valleys with a barrier of under 15 meV between them count as one. Where the coupling parts the spins, a valley that is named for a point may lie beside it.", "BoltzTraP2 interpolated the bands from 722 k-points that symmetry leaves distinct, and misses further points in and around the overlap by about 14 meV.", "If the real crystal has a gap, even HSE06 may leave it too narrow or closed, since the structure was relaxed without one, which can move the bonds that set it.", "The undoped crystal's own electrons and holes change the coefficient by 10 μV/K or more up to 10²¹ per cm³ at 300 K, up to 10²¹ at 600 K and up to 10²¹ at 900 K, and the second set's often at heavier doping and lower temperature too. Those values hang on the overlap, and on giving electrons and holes the same relaxation time.", "The undoped values hang on the overlap, and the coefficient above all on the assumption that electrons and holes have the same relaxation time. At 300, 600 and 900 K the two sets disagree even in its sign, so the bands alone don't settle it.", "The highest power factor is sought among the dopings of 10¹⁷ to 10²¹ per cm³ that give the coefficient the carriers' own sign, and leave the Fermi level within 0.5 eV of the overlap. At 300, 600 and 900 K its coefficient is under 100 μV/K in size, so the carriers' own conduction of heat would leave a poor thermoelectric.", "The remaining notes are on the crystal's structure and ground state.", "Learned potentials relaxed some other structures of this formula and put them higher, and DFT didn't calculate them, so one may still be lower."]}, "run_times": {"this_property": ["r²SCAN+SOC single point with band energies, 10 runs (8 atoms, 500 k-points): from 8 s (bands at 6 k-points) to 21 s (bands at 131 k-points) on 16 vCPUs (AMD EPYC), summing to 2.5 min.", "Gaussian-process model of a hybrid's correction to the bands, 4 runs: 2 to 3 s each on 4 vCPUs (Intel Xeon), summing to 9 s.", "HSE06+SOC single point with band energies, 3 runs (8 atoms, 32 k-points, light settings): from 64 s (bands at 28 k-points) to 71 s (bands at 20 k-points) on 16 vCPUs (AMD EPYC), summing to 3.3 min.", "BoltzTraP2, band interpolation and Boltzmann transport (8 atoms, 14 bands, 722 irreducible k-points): 28 s on 4 vCPUs (Intel Xeon).", "BoltzTraP2, band interpolation and search for valleys (8 atoms, 14 bands, 722 irreducible k-points): 30 s on 4 vCPUs (Intel Xeon).", "Together these used 98 vCPU-minutes."]}}